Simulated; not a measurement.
{"material": "amorphous Al₇₃Ge₂₇ oxide", "nominal_atomic_percent": {"Al": 27.7, "Ge": 10.25, "O": 62.05}, "how_its_cells_were_made": "The learned potential PET-MAD-S 1.6 cooled 6 melts of about 101 atoms (starting temperature 3200 to 3800 K) at 71 to 84 K/ps, with its pressure corrected to DFT's, to 45% of their starting temperature, and then to 300 K in a few ps. VASP, in r²SCAN+rVV10 without spin, then relaxed each glass's atoms and volume at 0 K. Springs kept the hot anions from pairing. So fast a quench leaves more disorder than a real glass has, and the composition may really crystallise or unmix.", "cell": "Number 1 of 6. One cell's values scatter about the glass's.", "atoms_in_the_cell": {"Al": 28, "Ge": 10, "O": 62}, "structure": {"method": "A learned potential's quench, last relaxed in r²SCAN+rVV10 by our DFT code.", "cubic_cell_side_angstrom": 10.237, "positions_angstrom": {"Al": [[6.11, 3.94, 0.78], [4.64, 5.87, 2.19], [6.89, 5.87, 4.92], [6.84, 0.55, 4.41], [0.68, 2.35, 0.03], [8.62, 7.42, 6.73], [7.66, 8.78, 9.31], [8.75, 3.78, 1.76], [5.8, 7.73, 7.4], [8.12, 1.84, 9.58], [9.5, 4.67, 6.21], [9.61, 1.06, 2.85], [5.93, 5.81, 9.14], [8.87, 4.76, 8.95], [2.0, 2.7, 4.89], [3.49, 2.43, 8.26], [6.58, 2.98, 6.62], [3.49, 1.42, 0.81], [1.32, 5.0, 2.43], [9.7, 6.87, 4.12], [2.01, 5.66, 4.93], [0.27, 9.71, 4.96], [6.59, 0.75, 1.31], [4.53, 4.72, 6.64], [4.38, 9.01, 0.95], [8.68, 6.38, 1.33], [6.14, 0.67, 7.6], [7.93, 8.81, 2.24]], "Ge": [[1.1, 9.63, 1.53], [4.54, 2.58, 3.34], [3.49, 9.45, 8.32], [0.17, 7.47, 9.31], [3.31, 8.41, 5.3], [3.08, 4.28, 0.34], [9.53, 2.05, 5.34], [5.51, 8.26, 3.33], [0.97, 0.91, 7.74], [1.57, 5.18, 7.7]], "O": [[0.75, 8.28, 0.51], [0.42, 3.37, 5.61], [4.11, 8.44, 9.55], [3.45, 6.72, 4.99], [1.58, 6.75, 8.57], [4.39, 0.75, 8.13], [6.91, 7.23, 6.09], [1.09, 6.49, 3.61], [6.03, 4.5, 5.65], [6.71, 9.3, 7.68], [6.99, 9.07, 3.99], [0.16, 4.15, 8.09], [8.16, 0.3, 2.12], [1.86, 9.24, 5.5], [2.02, 4.2, 3.86], [9.52, 6.08, 9.95], [4.98, 6.07, 7.67], [0.7, 5.87, 6.17], [0.19, 9.46, 3.06], [2.79, 9.9, 1.32], [4.9, 3.22, 7.47], [8.65, 5.58, 4.82], [5.18, 4.08, 2.55], [3.2, 2.07, 2.38], [5.88, 6.49, 3.54], [9.14, 2.73, 3.05], [7.5, 0.2, 9.92], [0.79, 1.34, 4.29], [2.18, 1.98, 7.03], [4.94, 0.5, 0.63], [9.87, 5.16, 2.03], [4.17, 8.55, 6.91], [10.05, 1.4, 8.97], [1.48, 3.7, 0.92], [7.48, 5.0, 1.5], [7.15, 2.03, 8.12], [8.32, 3.18, 6.09], [1.76, 9.64, 8.27], [2.92, 5.49, 1.63], [8.27, 8.06, 0.63], [4.44, 9.28, 4.3], [10.05, 0.57, 6.46], [5.93, 1.42, 3.13], [2.78, 4.72, 6.39], [9.2, 8.31, 8.28], [5.1, 5.49, 0.43], [9.55, 8.17, 5.38], [6.13, 8.99, 1.73], [4.21, 7.64, 2.15], [7.04, 2.43, 0.81], [0.43, 1.05, 1.31], [8.64, 5.75, 7.41], [9.23, 3.24, 0.04], [6.65, 7.34, 8.98], [4.38, 3.06, 0.17], [6.26, 1.29, 5.91], [7.08, 4.49, 9.23], [8.64, 0.73, 4.53], [8.61, 7.32, 2.86], [2.81, 4.31, 8.81], [3.81, 2.58, 4.91], [2.37, 1.76, 9.65]]}}, "density": {"method": "The volume that VASP's r²SCAN+rVV10 gave after the learned potential's quench.", "known_error": "It was 4% from the measured density (root mean square) in 45 oxide glasses and dense films.", "g_per_cm3": 3.83}, "thermal_conductivity": {"method": "Calculated by the harmonic theory of Allen and Feldman, in r²SCAN+rVV10 without spin, by our plane-wave PAW DFT code. That relaxed the cell's atoms again at its volume, to 0.003 eV/Å, and found its force constants by perturbation theory, at 500 eV and Γ. They were interpolated to 4×4×4 wavevectors, with the long-ranged forces of the Born charges. A mode's diffusivity sums its couplings to the others by the heat flux, and we gave that sum's delta function a Gaussian's standard deviation of 1.5 meV, which is four spacings of the lower half of the modes. The modes have Bose–Einstein statistics, and the structure is frozen at every temperature. Anharmonicity, the long free paths of sound waves, any electrons' heat and a film's interfaces are left out.", "known_error": "It usually reads low, and it failed its check on films. For about 55 bulk oxide glasses at room temperature, it gave a median 0.8 of the measured value, and 0.65 to 1.1 for eight in ten. About a quarter of those were measured as diffusivities, which we multiplied by our own heat capacities. For 19 oxide and nitride films the median was 0.8 too, but that range was 0.5 to 1.6, and it predicted the changes between one laboratory's films no better than assuming none. In–Zn and In–Ga–Zn oxides read 0.45 to 0.75, and no oxide of Hf or Zr could be checked. Other temperatures are nearly unchecked, and the cold values can be much lower still, as Si₃N₄'s was at 100 K.", "at_300_k_w_per_m_k": 1.24, "along_x_y_and_z_at_300_k_w_per_m_k": [1.21, 1.3, 1.2], "by_temperature_w_per_m_k": {"100 K": 0.496, "150 K": 0.761, "200 K": 0.968, "250 K": 1.12, "300 K": 1.24, "400 K": 1.39, "500 K": 1.47, "600 K": 1.53}}, "dielectric_response": {"method": "Perturbation theory in r²SCAN+rVV10 by our DFT code, on a shifted 2×2×2 mesh, with the ions' part from the harmonic modes at Γ. One soft mode can dominate that part in a cell.", "known_error": "These weren't themselves checked against measurements. In 356 oxide cells both constants were a median 2% above those of a method in VASP, whose static constant erred by about 25% against measured oxides. That one was 1.6 to 1.8 times too high for five of nine films with much La or Zr, and only 0.4 to 0.6 of the four highest measured constants, those of Nb₂O₅, SrTa₂O₆, LaLuO₃ and a bismuth borate.", "electronic_dielectric_constant": 3.02, "static_dielectric_constant": 10.0, "mean_born_charges_e": {"Al": 2.88, "Ge": 3.38, "O": -1.85}}, "run_times": ["r²SCAN+rVV10 relaxation, perturbation theory with a field and Allen–Feldman sums in our DFT code (100 atoms): 380 s on 16 vCPUs (AMD EPYC)."]}